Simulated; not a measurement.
{"material": "amorphous Si₅₅Zr₂₅Ti₂₀ oxide", "nominal_atomic_percent": {"O": 66.67, "Si": 18.33, "Ti": 6.67, "Zr": 8.33}, "how_its_cells_were_made": "The learned potential PET-MAD-S 1.6 cooled 6 melts of about 100 atoms (starting temperature 3800 to 4300 K) at 84 to 94 K/ps, with its pressure corrected to DFT's, to 45% of their starting temperature, and then to 300 K in a few ps. VASP, in r²SCAN+rVV10 without spin, then relaxed each glass's atoms and volume at 0 K. Springs kept the hot anions from pairing. So fast a quench leaves more disorder than a real glass has, and the composition may really crystallise or unmix.", "cells": 6, "density": {"method": "The volume that VASP's r²SCAN+rVV10 gave after the learned potential's quench.", "known_error": "It was 4% from the measured density (root mean square) in 45 oxide glasses and dense films.", "g_per_cm3": 3.29}, "thermal_conductivity": {"method": "Calculated by the harmonic theory of Allen and Feldman, in r²SCAN+rVV10 without spin, by our plane-wave PAW DFT code. That relaxed each cell's atoms again at its volume, to 0.003 eV/Å, and found its force constants by perturbation theory, at 500 eV and Γ. They were interpolated to 4×4×4 wavevectors, with the long-ranged forces of the Born charges. A mode's diffusivity sums its couplings to the others by the heat flux, and we gave that sum's delta function a Gaussian's standard deviation of 1.3 to 1.4 meV, which is four spacings of the lower half of the modes. The modes have Bose–Einstein statistics, and the structure is frozen at every temperature. Anharmonicity, the long free paths of sound waves, any electrons' heat and a film's interfaces are left out.", "known_error": "It usually reads low, and it failed its check on films. For about 55 bulk oxide glasses at room temperature, it gave a median 0.8 of the measured value, and 0.65 to 1.1 for eight in ten. About a quarter of those were measured as diffusivities, which we multiplied by our own heat capacities. For 19 oxide and nitride films the median was 0.8 too, but that range was 0.5 to 1.6, and it predicted the changes between one laboratory's films no better than assuming none. In–Zn and In–Ga–Zn oxides read 0.45 to 0.75, and no oxide of Hf or Zr could be checked. Other temperatures are nearly unchecked, and the cold values can be much lower still, as Si₃N₄'s was at 100 K.", "numerical_tests": "In tests on three to fourteen oxide cells each, other k-points, a higher cutoff or HSE06 moved the value at 300 K by under 2%. Twice the atoms moved Al₂O₃'s by 2%, and SiO₂'s by −1 ± 8%. VASP's force constants, with our own sum, agreed within 3% in two cells.", "cautions": ["Some of these results are doubtful; see the notes after them."], "at_300_k_w_per_m_k": 0.823, "its_standard_error_over_the_cells": 0.03, "by_cell_at_300_k_w_per_m_k": {"1": 0.851, "2": 0.74, "3": 0.793, "4": 0.925, "5": 0.811, "6": 0.817}, "thermal_diffusivity_at_300_k_mm2_per_s": 0.407, "by_temperature_w_per_m_k": {"100 K": 0.418, "150 K": 0.574, "200 K": 0.683, "250 K": 0.763, "300 K": 0.823, "400 K": 0.905, "500 K": 0.956, "600 K": 0.989}, "notes_on_the_results": {"cautions": ["In cell 1, some interpolated modes away from Γ are imaginary, and are left out."]}}, "minimum_thermal_conductivity": {"method": "Cahill and Pohl's formula, for comparison, with the speeds of sound from Voigt's averages of VASP's r²SCAN+rVV10 elastic constants. For those a learned potential proposed how the ions follow a strain.", "known_error": "For about 75 oxides and nitrides, the value at 300 K was a median 1.0 times the measured one, and 0.7 to 1.6 for eight in ten. Such cells' Young's moduli average about a fifth under the measured ones, so the speeds are probably a tenth low.", "longitudinal_and_transverse_speeds_km_per_s": [5.66, 3.28], "at_300_k_w_per_m_k": 1.0, "at_high_temperature_w_per_m_k": 1.2}, "thermodynamics": {"method": "Our harmonic sums over the same r²SCAN+rVV10 modes of our DFT code, at constant volume.", "known_error": "They weren't checked against measurements. They leave out anharmonicity, expansion, the glass transition and the configurational entropy.", "heat_capacity_j_per_g_k": {"100 K": 0.229, "150 K": 0.358, "200 K": 0.463, "250 K": 0.548, "300 K": 0.615, "400 K": 0.712, "500 K": 0.774, "600 K": 0.816}, "vibrational_entropy_at_300_k_j_per_k_and_mole_of_atoms": 16.0, "zero_point_energy_mev_per_atom": 89.7}, "vibrations": {"method": "Our sums over the same harmonic r²SCAN+rVV10 modes and Allen–Feldman diffusivities of our DFT code, with the cells pooled. A participation ratio is 1 where all atoms share a mode's energy equally.", "known_error": "They weren't checked against measurements. In four cells of various glasses, VASP's wavenumbers agreed within about 5 cm⁻¹ (root mean square). So small a cell describes the lowest band poorly, and overstates a localised mode's participation ratio.", "columns": ["per cent of the modes", "their mean diffusivity in mm²/s", "per cent of the conductivity at 300 K", "their mean participation ratio at Γ", "per cent of the infrared intensity at Γ, by the Born charges of every cell"], "by_wavenumber_per_cm": {"0 to 100": [6.2, 0.818, 18.7, 0.37, 0.3], "100 to 200": [14.2, 0.565, 28.9, 0.43, 1.7], "200 to 300": [14.7, 0.399, 19.6, 0.44, 5.2], "300 to 400": [14.1, 0.316, 13.3, 0.44, 9.3], "400 to 500": [11.5, 0.269, 8.0, 0.39, 11.2], "500 to 600": [8.3, 0.247, 4.5, 0.29, 10.9], "600 to 700": [5.8, 0.238, 2.5, 0.25, 7.9], "700 to 800": [5.4, 0.177, 1.4, 0.2, 7.6], "800 to 900": [4.9, 0.156, 0.8, 0.15, 10.7], "900 to 1000": [5.7, 0.2, 0.9, 0.15, 15.0], "1000 to 1100": [5.5, 0.274, 0.9, 0.16, 13.3], "1100 to 1200": [3.1, 0.249, 0.4, 0.09, 6.1], "1200 to 1300": [0.4, 0.056, 0.0, 0.03, 0.8]}}, "dielectric_response": {"method": "Perturbation theory in r²SCAN+rVV10 by our DFT code, on a shifted 2×2×2 mesh, with the ions' part from the harmonic modes at Γ. One soft mode can dominate that part in a cell, so these are medians over every cell.", "known_error": "These weren't themselves checked against measurements. In 356 oxide cells both constants were a median 2% above those of a method in VASP, whose static constant erred by about 25% against measured oxides. That one was 1.6 to 1.8 times too high for five of nine films with much La or Zr, and only 0.4 to 0.6 of the four highest measured constants, those of Nb₂O₅, SrTa₂O₆, LaLuO₃ and a bismuth borate.", "electronic_dielectric_constant": 3.17, "static_dielectric_constant": 10.0, "mean_born_charges_e": {"O": -2.01, "Si": 3.57, "Ti": 4.34, "Zr": 4.74}}, "run_times": ["r²SCAN+rVV10 relaxation, perturbation theory with a field and Allen–Feldman sums in our DFT code, 6 runs (99 to 102 atoms): 381 to 537 s each on 16 vCPUs (AMD EPYC)."]}